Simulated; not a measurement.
{"formula": "SrLa3Ru", "space_group": "Cmmm", "property": "electric field gradients and quadrupole couplings", "method": {"name": "r²SCAN", "program": "dft", "known_error": "In our tests on 74 crystals, 83 quadrupole couplings of various elements lay typically 10% from the measured ones, and within 25% four times in five, though small ones can be far off."}, "notes": ["The gradients are for atoms at rest. Vzz is the tensor's principal value of largest size. A coupling is the size of eQVzz/h, for the isotope's tabulated quadrupole moment Q (Stone, IAEA, INDC(NDS)-0833, 2021). A site's number counts its element's sites in the structure's order."], "caution": "Some of these results are doubtful; see the notes after them.", "values": {"sites": {"Sr": {"Vzz_1e21_V_per_m2": -1.1, "asymmetry": 0.14, "isotope": "87Sr", "quadrupole_coupling_size_MHz": 8.08, "highest_NQR_line_MHz": 1.34}, "La1": {"Vzz_1e21_V_per_m2": 12.6, "asymmetry": 0.06, "Vzz_axis": "towards a neighbouring Ru", "isotope": "139La", "quadrupole_coupling_size_MHz": 62.8, "highest_NQR_line_MHz": 13.4}, "La2": {"Vzz_1e21_V_per_m2": 4.1, "asymmetry": 0.42, "Vzz_axis": "along c", "isotope": "139La", "quadrupole_coupling_size_MHz": 20.4, "highest_NQR_line_MHz": 4.29}, "La3": {"Vzz_1e21_V_per_m2": -2.52, "asymmetry": 0.54, "Vzz_axis": "along c (towards a neighbouring Ru)", "isotope": "139La", "quadrupole_coupling_size_MHz": 12.5, "highest_NQR_line_MHz": 2.61}, "Ru": {"Vzz_1e21_V_per_m2": 1.16, "asymmetry": 0.17, "isotope": "101Ru", "quadrupole_coupling_size_MHz": 12.9, "highest_NQR_line_MHz": 3.86}}}, "structure": {"cell": {"a": 8.21, "b": 16.23, "c": 5.706}, "sites": [["Sr", "4i", 0, 0.1253, 0], ["La", "4f", 0.25, 0.25, 0.5], ["La", "4h", 0.2702, 0, 0.5], ["La", "4i", 0, 0.3738, 0], ["Ru", "4j", 0, 0.3598, 0.5]], "relaxed_in": "r²SCAN", "starting_structure": "a calculated one from the Alexandria database"}, "ground_state": {"method": "r²SCAN", "program": "dft", "energy_above_hull_meV_per_atom": 55, "magnetic_order": "none"}, "notes_on_the_results": {"notes": ["At Sr and Ru, a coarser mesh of k-points may change the gradient by up to a quarter, or by 0.04 × 10²¹ V/m² where it is small."]}, "run_times": {"this_property": ["r²SCAN single point with electric field gradients, 2 runs (10 atoms): 23 s (504 k-points) and 38 s (1,080 k-points) on 16 vCPUs (AMD EPYC)."]}}